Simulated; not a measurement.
{"formula": "Na3(HSO4)(SO4)", "space_group": "P2_1/c", "property": "surface energy and band edges", "of": {"face": "(1 0 -1)", "terminations": ["half a plane of Na, with H at 0.13 Å beneath it as cut", "half a plane of Na, with H at 0.13 Å beneath it as cut"]}, "method": {"name": "r²SCAN on a slab", "program": "dft"}, "notes": ["The cut leaves half of one plane on each side, and a face that ends in a whole plane can have very different values.", "The cut breaks 16.1 Na–O (2.21 to 2.56 Å) and 2.0 H–O (1.37 Å) bonds per nm², for the two new faces together.", "The slab's two sides end in the same planes, but their atoms may lie differently, so its energy and stress are their means, and any pair of numbers has one for each.", "The slab is bare and stoichiometric. A learned potential (PET-OMat) chose its cut and starting positions, from which r²SCAN relaxed it, with its middle held.", "The remaining notes are on the crystal's structure and ground state.", "The gap in r²SCAN is typically 20 to 30% too narrow, by our tests."], "caution": "Some of these results are doubtful; see the notes after them.", "values": {"mean_surface_energy_J_per_m2": null, "ionisation_energy_eV": null, "electron_affinity_eV": null}, "structure": {"cell": {"a": 8.673, "b": 9.616, "c": 9.081, "beta": 108.7}, "sites": [["Na", "2a", 0, 0, 0], ["Na", "2d", 0.5, 0, 0.5], ["Na", "4e", 0.1129, 0.1556, 0.3715], ["Na", "4e", 0.2354, 0.0029, 0.7734], ["H", "4e", 0.3993, 0.7326, 0.3817], ["S", "4e", 0.1351, 0.679, 0.9043], ["S", "4e", 0.3593, 0.1922, 0.1424], ["O", "4e", 0.0361, 0.5923, 0.7734], ["O", "4e", 0.09, 0.673, 0.3733], ["O", "4e", 0.1125, 0.6326, 0.05], ["O", "4e", 0.2441, 0.1254, 0.006], ["O", "4e", 0.3108, 0.6626, 0.9187], ["O", "4e", 0.3402, 0.1426, 0.2869], ["O", "4e", 0.3474, 0.1555, 0.6268], ["O", "4e", 0.4668, 0.6496, 0.3534]], "relaxed_in": "r²SCAN", "starting_structure": "a measured one from the Crystallography Open Database", "slab": {"atoms": 168, "thickness_A": 21.6, "surface_cell": {"a": 9.62, "b": 10.35, "gamma": 90.0}}}, "ground_state": {"method": "r²SCAN", "program": "dft", "energy_above_hull_meV_per_atom": 0, "magnetic_order": "none"}, "notes_on_the_results": {"notes": ["More than 3.5 Å below the face, neighbouring atoms move 0.5 Å against each other as the slab relaxes, so it may no longer be a piece of this crystal. So its figures are unreliable, and none is given as a value."], "on_the_method": {"known_error": "None applies, since it gives no value."}}, "run_times": {"this_property": ["The learned potential PET-OMat, first guess at the structure, which DFT may not use (56 atoms): 16 s on 4 vCPUs (AMD EPYC).", "The learned potential PET-OMat, screening and relaxations of candidate slabs, 4 runs: from 6.8 min (at most 128 atoms, 1 face) to 14 min (at most 128 atoms, 8 faces) on 16 vCPUs, summing to 43 min.", "r²SCAN relaxation in a fixed cell, 9 runs (4 k-points, cell with vacuum): from 96 s (112 atoms, 8 steps) to 4.8 min (168 atoms, 12 steps) on 16 vCPUs (Intel Xeon), summing to 26 min.", "r²SCAN single point, 19 runs: from 13 s (56 atoms, 24 k-points) to 3.4 min (168 atoms, 9 k-points, cell with vacuum) on 16 vCPUs (Intel Xeon), summing to 30 min.", "r²SCAN single point with band energies, 5 runs: from 11 s (56 atoms, 12 k-points, bands at 1 k-point) to 11 min (168 atoms, 9 k-points, bands at 17 k-points, cell with vacuum) on 16 vCPUs, summing to 27 min.", "r²SCAN single point with band energies (56 atoms, 8 k-points, bands at 1 k-point): 33 s on 4 vCPUs (Intel Xeon).", "HSE06 single point (56 atoms, 8 k-points): 44 s on 32 vCPUs (Intel Xeon).", "HSE06 single point, 3 runs (112 atoms, 4 k-points, cell with vacuum): 3.1 to 4.3 min each on 16 vCPUs (Intel Xeon), summing to 11 min.", "Together these used 37 vCPU-hours.", "These runs were for 5 cuts of its faces together."]}}